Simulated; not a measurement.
{"material": "amorphous As₄₂Se₅₈", "family": "selector and phase-change alloys", "design": {"base": "As", "second": "Se", "second_percent": 58, "third": null, "third_percent": 0, "fourth": null, "fourth_percent": 0}, "nominal_atomic_percent": {"As": 42.0, "Se": 58.0}, "method": "One cell of this glass, which learned potentials quenched from the melt and DFT then relaxed. One cell's values scatter about the glass's. The melts were cooled under a load, which was chosen to bring six trial glasses near their measured densities. So fast a quench leaves more disorder than a real glass has, and the composition may really crystallise or unmix. VASP then calculated the cells in r²SCAN+rVV10 at one k-point, without spin. A cell counts as relaxed if no force is over 0.15 eV/Å. A learned potential proposes how the ions follow a strain or a field, and directions in which it slides are pinned. That can leave one cell's modulus a fifth too high. The moduli are Voigt's averages, an upper bound. Neighbours are counted within 0.4 Å of the sum of their covalent radii but not across four-membered rings, and their means are over the atoms. The mean bond length averages each kind of bond's median. The formation energy is from the elements' crystals and molecules, whose runs had their own cutoff and k-meshes, with no correction. The electrons' responses are plain r²SCAN's. The spectrum is of independent electrons on a finer mesh, with the empty bands raised by HSE06's shift. Tauc's line is fitted where α is 100,000 to 400,000 per cm. The index is at 1550 nm, from that spectrum alone. The index leaves out the defects' absorption, below the Tauc gap or under 0.25 eV in r²SCAN. A nearly gapless cell's index can be a fifth from the others'.", "check_against_measurements": {"summary": "Against measurements on chalcogenide films and glasses, this method's mean error, and its root-mean-square error in a change, were: density 3% low and 4% (32 cases, and 1 with no value); Young's modulus 14% low and 20% (32 cases); index 7% high and 11% (18 cases); dielectric constant κ 4% high and 24% (8 cases, and 2 with no value); Tauc gap 22% low and 29% (27 cases). Over amorphous materials of all sorts, they were 1% high and 2% for 50 bond lengths, and 1% high and 13% for 53 coordination numbers. Between like materials the Tauc gap did no better than predicting no change. There were too few cases to judge dielectric constant κ. No formation energy or thermal conductivity was compared.", "properties": {"density": {"bar": "met", "least_change_taken_as_resolved": "10%"}, "Young's modulus": {"bar": "missed, with an error in a change of 20%, against a bar of 13% and 44% for predicting no change", "least_change_taken_as_resolved": "22%"}, "refractive index": {"bar": "missed, with an error in a change of 11%, against a bar of 3.5% and 22% for predicting no change", "least_change_taken_as_resolved": "13%"}, "mean bond length": {"bar": "missed, with an error in a change of 2.7% among films, against a bar of 2% and 22% for predicting no change", "least_change_taken_as_resolved": "4%"}, "mean coordination number": {"bar": "missed, with an error in a change of 13% (15% among films), against a bar of 10% and 69% for predicting no change", "least_change_taken_as_resolved": "17%"}}, "failed": {"Tauc gap, between like materials": "an error in a change of 29%, against a bar of 9% and 24% for predicting no change"}}, "atoms_in_the_cell": {"As": 42, "Se": 58}, "density_g_per_cm3": 4.522, "youngs_modulus_gpa": 12.333, "mean_coordination": 2.42, "mean_bond_length_angstrom": 2.433, "formation_energy_ev_per_atom": -0.043, "bulk_modulus_gpa": 13.141, "shear_modulus_gpa": 4.59, "failures": [], "structure_from_the_learned_potential": {"cubic_cell_side_angstrom": 14.208, "positions_angstrom": {"As": [[6.201, 12.45, 12.229], [0.901, 8.451, 11.198], [4.198, 0.562, 9.215], [13.308, 10.456, 13.654], [2.743, 3.488, 10.597], [6.361, 13.056, 1.499], [2.185, 10.951, 2.542], [7.76, 6.056, 13.348], [5.517, 14.011, 5.053], [0.988, 1.048, 12.772], [12.659, 6.186, 2.13], [4.09, 5.508, 13.172], [10.96, 7.894, 13.903], [7.556, 4.168, 3.176], [2.386, 11.553, 11.105], [2.016, 2.494, 7.114], [7.745, 9.714, 9.904], [11.671, 8.968, 3.707], [13.181, 9.175, 7.065], [4.233, 8.43, 7.033], [10.343, 3.309, 8.712], [10.406, 11.763, 4.922], [2.234, 13.964, 4.63], [2.129, 0.157, 2.155], [8.716, 0.377, 3.316], [11.409, 4.98, 12.856], [8.545, 2.814, 12.681], [4.358, 6.373, 3.483], [1.924, 6.084, 6.885], [0.476, 1.934, 2.839], [8.385, 11.676, 13.198], [3.921, 2.059, 0.149], [7.853, 8.416, 6.911], [0.001, 12.408, 10.801], [11.776, 11.997, 8.993], [7.459, 4.688, 6.518], [11.153, 2.952, 2.264], [2.214, 7.7, 1.183], [10.129, 14.183, 11.526], [11.421, 6.77, 9.685], [11.602, 0.242, 6.656], [4.984, 12.336, 6.928]], "Se": [[8.403, 4.806, 11.317], [6.0, 1.213, 1.069], [13.6, 7.388, 8.744], [10.978, 2.596, 12.993], [1.842, 9.858, 9.456], [6.069, 3.457, 4.944], [5.777, 7.151, 12.615], [0.619, 9.122, 2.427], [2.904, 13.211, 7.896], [10.348, 12.915, 2.809], [2.382, 8.082, 5.486], [11.034, 9.964, 7.813], [4.193, 6.103, 7.667], [1.92, 11.585, 4.909], [8.753, 5.638, 4.709], [12.659, 5.029, 10.81], [12.432, 4.379, 3.695], [5.028, 11.704, 0.035], [5.083, 12.303, 3.396], [3.157, 5.817, 10.962], [4.282, 8.416, 2.163], [6.825, 7.637, 9.019], [10.303, 6.601, 1.666], [9.419, 13.764, 13.836], [10.503, 5.533, 7.788], [13.402, 5.188, 0.056], [12.885, 9.411, 11.496], [10.056, 13.626, 8.352], [6.237, 13.616, 8.57], [9.393, 9.66, 4.244], [5.684, 10.433, 10.984], [6.047, 5.555, 1.93], [0.695, 12.566, 1.582], [13.379, 12.968, 7.471], [12.68, 11.019, 4.487], [1.258, 3.421, 12.504], [9.432, 11.878, 11.023], [2.017, 4.161, 5.367], [12.827, 1.339, 1.488], [12.296, 7.52, 5.567], [5.227, 3.414, 12.771], [2.144, 9.91, 12.843], [7.906, 13.699, 5.414], [1.073, 3.874, 8.893], [7.758, 10.722, 7.688], [5.984, 8.465, 5.358], [2.239, 5.64, 2.423], [11.088, 10.182, 0.456], [14.207, 0.654, 4.849], [8.784, 8.2, 12.94], [13.003, 12.719, 12.857], [12.275, 2.399, 7.487], [3.314, 0.356, 12.773], [8.506, 2.635, 7.303], [0.478, 0.547, 10.463], [8.209, 1.299, 10.841], [4.384, 2.451, 7.679], [10.129, 2.097, 4.284]]}}, "structure_relaxed_by_dft": {"cubic_cell_side_angstrom": 14.157, "positions_angstrom": {"As": [[6.145, 12.423, 12.174], [0.856, 8.416, 11.059], [4.253, 0.589, 9.157], [13.421, 10.461, 13.639], [2.831, 3.594, 10.5], [6.243, 12.975, 1.516], [1.842, 10.802, 2.523], [7.814, 6.043, 13.307], [5.411, 13.942, 4.985], [1.001, 1.142, 12.666], [12.697, 6.018, 2.247], [4.087, 5.632, 13.137], [11.069, 7.868, 13.953], [7.622, 4.274, 3.171], [2.412, 11.483, 10.959], [2.032, 2.485, 7.078], [7.679, 9.687, 9.856], [11.572, 8.866, 3.703], [13.116, 9.186, 7.02], [4.215, 8.475, 6.969], [10.441, 3.213, 8.691], [10.222, 11.648, 4.927], [2.313, 13.788, 4.413], [1.811, 14.042, 1.935], [8.588, 0.31, 3.277], [11.449, 4.955, 12.922], [8.557, 2.838, 12.609], [4.323, 6.451, 3.524], [1.923, 6.041, 6.814], [0.394, 1.838, 2.751], [8.324, 11.638, 13.125], [3.889, 2.097, 0.157], [7.818, 8.443, 6.765], [0.016, 12.379, 10.705], [11.765, 12.09, 8.955], [7.46, 4.616, 6.568], [11.023, 2.856, 2.325], [2.12, 7.583, 1.142], [10.114, 14.115, 11.52], [11.436, 6.761, 9.73], [11.705, 0.263, 6.493], [4.931, 12.296, 6.897]], "Se": [[8.404, 4.831, 11.25], [5.915, 1.224, 1.14], [13.575, 7.327, 8.685], [10.999, 2.583, 12.92], [1.755, 9.84, 9.294], [6.136, 3.433, 4.887], [5.849, 7.258, 12.716], [0.46, 8.862, 2.526], [2.87, 13.241, 7.843], [10.199, 12.754, 2.777], [2.321, 8.094, 5.468], [11.026, 9.961, 7.917], [4.223, 6.13, 7.527], [1.887, 11.472, 4.91], [8.817, 5.608, 4.818], [12.705, 5.054, 10.863], [12.385, 4.197, 3.777], [4.961, 11.638, 0.012], [4.89, 12.219, 3.357], [3.351, 5.914, 10.85], [4.153, 8.437, 2.101], [6.791, 7.64, 8.918], [10.372, 6.553, 1.782], [9.35, 13.718, 13.807], [10.482, 5.488, 7.877], [13.418, 4.958, 0.181], [12.83, 9.428, 11.504], [10.076, 13.71, 8.167], [6.247, 13.532, 8.52], [9.248, 9.554, 4.168], [5.617, 10.432, 10.888], [6.171, 5.842, 2.057], [0.111, 12.363, 1.961], [13.449, 12.921, 7.432], [12.539, 10.901, 4.602], [1.305, 3.518, 12.387], [9.371, 11.859, 10.936], [1.978, 4.104, 5.293], [12.627, 1.17, 1.548], [12.174, 7.461, 5.611], [5.251, 3.525, 12.865], [2.18, 9.852, 12.709], [7.794, 13.557, 5.361], [1.101, 3.911, 8.864], [7.759, 10.721, 7.644], [5.93, 8.58, 5.238], [2.281, 5.532, 2.347], [11.155, 10.175, 0.491], [0.186, 0.751, 4.91], [8.892, 8.172, 13.006], [13.175, 12.752, 12.869], [12.318, 2.469, 7.25], [3.336, 0.453, 12.639], [8.524, 2.571, 7.357], [0.441, 0.585, 10.373], [8.234, 1.314, 10.768], [4.418, 2.499, 7.621], [9.983, 1.986, 4.333]]}}, "run_times": ["melt and quench on a learned NEP in LAMMPS, and an anneal on PET-MAD-S 1.6, 6 runs (100 atoms): 888 to 1,124 s each on 4 vCPUs (AMD EPYC).", "r²SCAN+rVV10 relaxation in VASP, 6 runs (100 atoms): 421 to 1,411 s each on 16 vCPUs (AMD EPYC, Intel Xeon).", "r²SCAN response to a field in VASP, 3 runs (100 atoms): 1,342 to 3,246 s each on 16 vCPUs (AMD EPYC).", "r²SCAN+rVV10 force constants in VASP, 3 runs (100 atoms): 529 to 800 s each on 16 vCPUs (AMD EPYC).", "r²SCAN+rVV10 elastic constants in VASP, 6 runs (100 atoms): 658 to 984 s each on 16 vCPUs (AMD EPYC, Intel Xeon).", "HSE06 levels in VASP, 4 runs (100 atoms): 150 to 220 s each on 16 vCPUs (AMD EPYC).", "r²SCAN optical spectrum in VASP, 4 runs (100 atoms): 362 to 926 s each on 16 vCPUs (AMD EPYC, Intel Xeon).", "r²SCAN response to a field in VASP, with no result: 5,145 s on 16 vCPUs (AMD EPYC)."]}